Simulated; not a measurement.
{"formula": "Tl2HfBr4Cl2", "space_group": "C2/m", "property": "band gap", "method": {"name": "HSE06, without phonons or spin–orbit coupling, but for the values that name the coupling", "program": "dft"}, "notes": ["HSE06's band edges were sought on its k-mesh, at points where the ground state's bands lie at or near their edges, and where its own levels pointed to a narrower gap. So a place that symmetry doesn't fix is usually taken from those bands, and is only rough.", "The change that spin–orbit coupling makes to the gap is from HSE06 made self-consistent with it.", "In our tests on five halides of Tl or Pb, HSE06's gap with the coupling was 0.4 to 1.0 eV narrower than the measured one.", "Coordinates of k are in the reciprocal axes of the conventional cell."], "structure": {"cell": {"a": 12.177, "b": 7.383, "c": 7.535, "beta": 127.56}, "sites": [["Tl", "4i", 0.2477, 0, 0.731], ["Hf", "2a", 0, 0, 0], ["Br", "8j", 0.0318, 0.249, 0.7879], ["Cl", "4i", 0.2476, 0, 0.2996]], "relaxed_in": "r²SCAN+rVV10", "starting_structure": "a calculated one from the Alexandria database"}, "values": {"band_gap_eV": 4.14, "gap_type": "indirect", "valence_top_at": "near k = (1, 0.13, 0)", "conduction_bottom_at": "Γ", "least_direct_gap_eV": 4.26, "least_direct_gap_at": "Γ", "band_gap_with_spin_orbit_eV": 4.0, "gap_type_with_spin_orbit": "direct, or nearly so", "least_direct_gap_with_spin_orbit_eV": 4.0}, "ground_state": {"method": "r²SCAN+rVV10", "program": "dft", "energy_above_hull_meV_per_atom": 0, "band_gap_eV": 3.47, "band_gap_with_spin_orbit_eV": 3.41, "magnetic_order": "none"}, "notes_on_the_results": {"on_the_method": {"known_error": "In our tests on ten ionic halides to which it gave 4 to 6 eV, HSE06 was 1.1 to 2.6 eV narrower than the measured band gap."}}, "run_times": {"this_property": ["HSE06 single point with band energies, 2 runs (9 atoms): 9 s (16 k-points, bands at 1 k-point) and 25 s (3×3×3 k-mesh, bands at 8 k-points) on 16 vCPUs (Intel Xeon).", "HSE06+SOC single point with band energies (9 atoms, 16 k-points, bands at 1 k-point): 95 s on 16 vCPUs (Intel Xeon).", "Together these used 34 vCPU-minutes."]}}